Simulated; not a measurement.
{"formula": "Hf3GeO8", "space_group": "I-42m", "property": "barrier to an ion's migration", "of": {"ion": "Hf", "charge": 4, "mechanism": "vacancy", "path": "the easiest"}, "method": {"name": "HSE06 in a supercell, on paths from nudged elastic bands in the learned potential PET-OMat", "program": "The DFT code, with UPET 0.3.1 and ASE 3.30 for the paths", "known_error": "In our tests on 21 barriers of charged defects in insulators, nearly all of them vacancies, HSE06 missed the measured one by 0.16 eV on average and was too low in 17, where r²SCAN missed by 0.13 eV; none of those had a charge of over 2, for which supercells err more; the highest of those barriers is about 2.7 eV."}, "notes": ["The barrier is the least energy, above the lowest form of one isolated vacancy, at which the hops that were found join into an endless path. The energy to make the vacancy, its binding to other defects, and zero-point motion are left out.", "The potential's own figures come from structures that the learned potential PET-OMat relaxed and DFT didn't. The potential was trained on PBE, and has no notion of charge.", "HSE06 samples the supercell's whole zone with one special k-point.", "Within one search, any second potential only recalculates the energies, with no atom moved, and its figures aren't given here.", "An element's sites are numbered in the order in which the structure lists them.", "The search follows a limited number of forms and hops, and can miss a lower path.", "Fixed settings of the search for hops, unless a run says otherwise: BFGS relaxes the defect's forms to 0.015 eV/Å or for 150 steps, whichever comes first. Each hop is first relaxed halfway along, in up to 5 of the roomiest ways past the atoms in between. Only hops that may bear on a barrier, and a few more, get a band, by one of those ways. Another way gets one only if its middle lies below that band's top, so a lower way can be missed. A band starts with 5 to 9 images between its ends, and has springs of 1 eV/Å² and the improved tangent. FIRE moves it to 0.3 eV/Å or for 25 steps, and then, with its top image climbing and looser limits for the others, to 0.04 eV/Å or for 80 steps. A band that passes a resting place is split there. A top image that hasn't settled is then moved on its own, by BFGS. A hop is given up if its ends relax to other places, if over 0.12 eV/Å is left on its top image, or if an atom jumps over 2.2 Å between images. In a larger cell BFGS relaxes each form and saddle to 0.01 eV/Å or for 110 steps, with a saddle kept from moving along its band. Any band still running 120 minutes into the search is stopped, and so is any relaxation at 180 minutes.", "Fixed settings of DFT's correction of a hop: it takes up to 10 quasi-Newton steps, which start from the potential's force constants and move no atom over 0.2 Å. They end once the next is predicted to change the energy by under 0.02 eV, or 0.06 after the last that is allowed, and that change is added. A saddle whose first forces reach 0.15 eV/Å (rms) is also tested by a step off it, if any step is left. HSE06 takes its own such steps after the semilocal functional's, from that one's geometry and force constants wherever it has settled the cell.", "The values leave out spin–orbit coupling.", "The remaining notes are on the crystal's structure and ground state.", "The gap in r²SCAN is typically 20 to 30% too narrow, by our tests."], "caution": "Some of these results are doubtful; see the notes after them.", "structure": {"cell": {"a": 4.984, "c": 10.442}, "sites": [["Hf", "2a", 0, 0, 0], ["Hf", "4d", 0, 0.5, 0.25], ["Ge", "2b", 0, 0, 0.5], ["O", "8i", 0.1966, 0.1966, 0.1599], ["O", "8i", 0.2148, 0.2148, 0.4113]], "relaxed_in": "r²SCAN", "starting_structure": "a calculated one from the Materials Project"}, "values": {"barrier_eV": 2.81, "path_crosses_the_crystal": "in the ab plane", "hops_calculated_in_DFT": [{"between": "Hf2 and Hf2", "length_Å": 3.52, "direction": "along ⟨110⟩", "saddle_above_the_lowest_form_eV": 2.81}], "neighbours_of_the_moving_ion": {"at_the_limiting_saddle": "4 O at 1.85 to 2.04 Å", "nearest_other_atom_there": "O at 2.19 Å", "nearest_O_there_had_they_not_moved": "1.47 to 2.39 Å", "nearest_O_when_it_is_on_its_lattice_site": "4 at 2.03 Å"}, "by_the_learned_potential_alone": {"barrier_without_size_correction_eV": 2.42, "energies_along_the_limiting_hop_without_size_correction_eV": [0.0, 0.08, 0.43, 0.61, 2.07, 2.42, 0.77, 0.1, 0.0], "limiting_hop_bows_by_Å": 0.8}}, "ground_state": {"method": "r²SCAN", "program": "dft", "energy_above_hull_meV_per_atom": 12, "magnetic_order": "none"}, "notes_on_the_results": {"notes": ["The supercell has 96 atoms and repeats every 10.0 Å, with the crystal's lattice held. The vacancy is made by removing Hf⁴⁺, against a uniform background charge, so no polaron goes with it. A real vacancy may take a lower charge than that. The lattice is r²SCAN's, and HSE06's own could give another barrier. PET-MAD was tried first, but didn't reach the saddle of a hop that might decide the barrier. The potential has no notion of charge, so its own energies may be those of another charge.", "As the potential relaxes it in this supercell, without DFT, the vacancy is lowest at Hf2. It is 0.57 eV higher at Hf1.", "The barrier isn't corrected for the strain between the defect and its periodic copies, which is often worth 0.1 eV. The potential's correction, from a cell of 192 atoms (12.6 Å), wasn't applied, since its energies shift there against each other by up to 0.25 eV, which is more than strain would explain, so the cell's size may matter more than usual. By a sum over point charges, the charge's interaction with its copies makes the barrier too high by about 2.3 eV divided by the static permittivity, which wasn't calculated.", "For comparison, r²SCAN by the DFT code puts the limiting saddle 2.87 eV above the same form of the vacancy, in the same supercell, where HSE06 has 2.81.", "On the vacancy as r²SCAN had relaxed it, HSE06 found forces of 0.09 eV/Å (rms), for which the change from relaxing, under 0.02 eV, was only estimated. On the saddle as r²SCAN had relaxed it, HSE06 found forces of 0.09 eV/Å (rms), and took 1 step, which moved atoms by up to 0.04 Å.", "Of 5 candidate hops, the potential has a finished band for 1. Those with no finished band include one from Hf2 to Hf1, of 3.61 Å along ⟨201⟩, whose roughly relaxed middle lies at 3.16 eV."]}, "run_times": {"this_property": ["HSE06 single point, 4 runs: from 11 s (12 atoms, 32 k-points) to 98 s (95 atoms, 1 k-point, charged cell) on 16 vCPUs (AMD EPYC), summing to 4.7 min.", "r²SCAN single point, 20 runs: from 6 s (12 atoms, 32 k-points) to 56 s (95 atoms, 1 k-point, charged cell) on 4 vCPUs, summing to 15 min.", "The learned potential PET-MAD, relaxations and nudged elastic bands for a vacancy's hops, then single points of the smaller cell in PET-OMat (95 atoms, at least 1 path, minima and saddles relaxed again with 191 atoms): 11 min on 16 vCPUs (Intel Xeon).", "The learned potential PET-OMat, relaxations and nudged elastic bands for a vacancy's hops, then single points of the smaller cell in PET-MAD (95 atoms, at least 1 path, minima and saddles relaxed again with 191 atoms): 10 min on 16 vCPUs (AMD EPYC).", "The learned potential PET-OMat, finite-difference Hessian to precondition DFT's steps, 2 runs (95 atoms): 76 to 79 s each on 4 vCPUs (AMD EPYC).", "Together these used 8.2 vCPU-hours."]}}